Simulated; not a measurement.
{"title": "First ligand exchange, on AlN(10-10), with one OH on each top Al and one H on each top N: HfCl₄ binds at O–H and loses Cl as HCl", "sort": "first ligand exchange", "process": "Steps of this sort occur in a precursor's half-cycle of atomic layer deposition. These molecules and this surface are one of many combinations that were calculated for comparison, and need not be a working process.", "equation": "O–H* + HfCl₄ → O–HfCl₃* + HCl", "notation": "A star marks what is bound to the surface.", "surface": "AlN(10-10), with one OH on each top Al and one H on each top N", "molecules": ["HfCl₄, hafnium tetrachloride", "HCl, hydrogen chloride"], "series": [{"series": "on several surfaces: HfCl₄ binds at X–H and loses Cl as HCl", "what_changes": "the surface", "here": "AlN(10-10), with one OH on each top Al and one H on each top N"}, {"series": "on AlN(10-10), with one OH on each top Al and one H on each top N: MCl₄ binds at O–H and loses Cl as HCl", "what_changes": "the central atom M", "here": "Hf"}, {"series": "on AlN(10-10), with one OH on each top Al and one H on each top N: HfL₄ binds at O–H and loses L as HL", "what_changes": "the ligand L", "here": "Cl"}], "method": {"slab": "The slab was cut from the bulk crystal, with 4 bilayers and the same ending on its back. That and the lowest 2 bilayers are held. The best arrangements from annealing with the learned potential PET-MAD-S were at most 0.01 eV lower in DFT. The cell has r²SCAN+rVV10's own lattice constants. For this record DFT relaxed all but the 66 held atoms of the slab's 132 (Al₄₈N₄₈H₂₄O₁₂), in a periodic cell of 10.56 by 9.95 Å at 118° (0.93 nm²) that is 30 Å high.", "dft": "Plane-wave PAW DFT in our DFT code, with a cutoff of 540 eV (around which the plane waves fade out), the Γ point alone, Gaussian smearing of 0.01 eV and a dipole correction. Each gas is one molecule in a box, at the same cutoff. Structures were converged on r²SCAN+rVV10's own forces, to 0.03 eV/Å unless a doubt says otherwise, by our optimiser, in which a learned potential only chooses the next point. Each energy is then a single point with a search for lower electronic states, magnetic ones included. The values in HSE06-D3(BJ), rev-vdW-DF2, RPBE and ωB97M-V are such single points on r²SCAN+rVV10's structures, and not those methods' own minima or saddles. RPBE has no dispersion term, so can put a state that dispersion binds, as it does a large adsorbed molecule, far too high.", "search": "Paths were searched with the potential PET-MAD (PET-MAD-S 1.6, learned from r²SCAN without spin), with D3(BJ) added. From 8 choices of reacting atoms it relaxed 210 poses with the bonds half made, tried to climb from 35 of them to saddles, and drove the bonds from 20 other starts, and found 19 paths, repeats included. The choices were of these sorts: at an OH bonded to one Al, with that group's own hydrogen; at an OH bonded to one Al, with the proton of a neighbour, an OH bonded to one Al; at an OH bonded to one Al, with that group's own hydrogen, from a start that also touches an OH bonded to one Al. A second learned potential made 158 further searches for saddles and relaxed 200 poses of the adsorbed gas. 7 of the lowest paths were then tried in DFT. The record gives one that runs downhill from the gas if there is one, and otherwise the lowest, preferring those without side reactions. Each saddle has a negative curvature in DFT, and was followed down on both sides. A lower path, or another reaction altogether, may exist. Any barrier between the gas and the path's start wasn't searched for in DFT.", "zero_point_terms": "They are harmonic, from the vibrations of 8 atoms at and around the reacting bonds, with all the others held. Each is for r²SCAN+rVV10's own states, and needn't suit a method whose value is between others.", "warnings": "The optimiser's points go through the program's interface for dynamics, which can warn of a trajectory's energy whenever the search jumps to an unrelated structure. A real change of electronic state at a given structure shows against its single point, and is then listed as a doubt."}, "known_errors": ["This sort of step missed our check against measurements. Against 4 measured apparent activation energies, of silanes with silica's OH and of water with Al–CH₃, with zero-point terms added, r²SCAN+rVV10 was off by 0.27 eV on average (31% of their mean size), and too low in 2. On the same structures the error was 0.26 eV (30%) in HSE06-D3(BJ), 0.28 eV (33%) in rev-vdW-DF2, 0.48 eV (56%) in RPBE. Of 5 differences over 0.3 eV between those cases, r²SCAN+rVV10 had the right sign in 3, and was off by 0.45 eV (55%) on average. One reference was measured in supercritical CO₂, and one is our slope through two measured rates. No barrier of a metal precursor, or on a nitride, was checked. As a rough test of energies, one molecule's ligand exchanges in r²SCAN+rVV10 released this share of a whole cycle's measured heat, which includes the film's condensation: 72% for Al₂O₃.", "In 97 random steps of this kind, searched with one potential, a second search with twice the tries found a path more than 0.1 eV lower, or one with no barrier, in 16, where barriers averaged 0.9 eV. Three slower ones hadn't ended, and neither search can find a mechanism that wasn't among its routes.", "On our structures, mostly of non-metals, VASP's single points repeated 133 of r²SCAN+rVV10's barriers to 0.008 eV on average (1% of their mean size), and 159 reaction energies to 0.012 eV (1%). A finer k-mesh moved such values by under 0.01 eV on average (under 1%), and by 0.17 eV at most.", "Energies are electronic ones, extrapolated to no smearing, with no zero-point, thermal or entropy terms and no spin–orbit coupling. They hold for this slab and coverage, and the slab's size wasn't varied for this case."], "doubts": ["Some of these results are doubtful; see the notes after them."], "reacting_bonds": {"site_and_mechanism": "at an OH bonded to one Al, with that group's own hydrogen", "bonds_to_form": ["H98–Cl135", "Hf133–O97"], "bonds_to_break": ["O97–H98"], "bonds_free_to_break_or_stay": ["Hf133–Cl135"]}, "outcome": "One saddle was found on the path. The path's largest rise is from the path's start to the products apart.", "values": [{"quantity": "barrier", "definition": "The energy of the saddle less that of the path's start.", "eV": {"r²SCAN+rVV10": 1.3, "HSE06-D3(BJ)": 1.29, "rev-vdW-DF2": 1.17, "RPBE": 0.98, "ωB97M-V": 1.46}, "agreement": "The slab's 4 methods with dispersion span 0.29 eV, or 22% of r²SCAN+rVV10's value.", "zero_point_term_to_add_eV": {"r²SCAN+rVV10": -0.08}}, {"quantity": "saddle's energy from the gas", "definition": "The energy of the saddle less that of the reactants apart. It's negative where the saddle lies below the gas's level.", "eV": {"r²SCAN+rVV10": -1.14, "HSE06-D3(BJ)": -1.3, "rev-vdW-DF2": -0.88, "RPBE": 0.37, "ωB97M-V": -1.14}, "agreement": "The slab's 4 methods with dispersion agree on the sign, and span 0.42 eV, or 37% of r²SCAN+rVV10's value. RPBE, without dispersion, has the opposite sign to r²SCAN+rVV10.", "zero_point_term_to_add_eV": {"r²SCAN+rVV10": -0.04}}, {"quantity": "reverse barrier, with further reactions", "definition": "The energy of the saddle less that of the path's end. It isn't that of the equation as written, since other bonds have changed too (in the path's end, H98–Cl135 parted).", "eV": null, "withheld_because": ["The path's end isn't the equation's product, since O97–H98 formed again as it relaxed."]}, {"quantity": "largest rise", "definition": "Each method's own largest rise from one state to a later one, between the reactants and the products, among the states that it calculated. In r²SCAN+rVV10 it's from the path's start to the products apart.", "eV": {"r²SCAN+rVV10": 1.34, "HSE06-D3(BJ)": 1.3, "rev-vdW-DF2": 1.17, "RPBE": 0.98, "ωB97M-V": 1.46}, "agreement": "The slab's 4 methods with dispersion span 0.29 eV, or 22% of r²SCAN+rVV10's value.", "zero_point_term_to_add_eV": {"r²SCAN+rVV10": -0.15}}, {"quantity": "adsorption energy", "definition": "The energy of the path's start less that of the reactants apart. It's negative where the gas binds, before it reacts. Only places near the reacting sites were searched.", "eV": {"r²SCAN+rVV10": -2.44, "HSE06-D3(BJ)": -2.59, "rev-vdW-DF2": -2.05, "RPBE": -0.61, "ωB97M-V": -2.6}, "agreement": "The slab's 4 methods with dispersion agree on the sign, and span 0.55 eV, or 23% of r²SCAN+rVV10's value. RPBE, without dispersion, has the same sign as r²SCAN+rVV10.", "zero_point_term_to_add_eV": {"r²SCAN+rVV10": 0.04}}, {"quantity": "reaction energy", "definition": "The energy of the products apart less that of the reactants apart. It's negative where the step releases energy. The surface after was relaxed from this path's end, and may not be in its lowest form.", "eV": {"r²SCAN+rVV10": -1.1, "HSE06-D3(BJ)": -1.29, "rev-vdW-DF2": -0.93, "RPBE": -0.13, "ωB97M-V": -1.22}, "agreement": "The slab's 4 methods with dispersion agree on the sign, and span 0.36 eV, or 33% of r²SCAN+rVV10's value. RPBE, without dispersion, has the same sign as r²SCAN+rVV10.", "zero_point_term_to_add_eV": {"r²SCAN+rVV10": -0.12}}, {"quantity": "reaction energy before anything leaves, with further reactions", "definition": "The energy of the path's end less that of the reactants apart. It isn't that of the equation as written, since other bonds have changed too (in the path's end, H98–Cl135 parted).", "eV": null, "withheld_because": ["The path's end isn't the equation's product, since O97–H98 formed again as it relaxed."]}, {"quantity": "desorption energy of what leaves, with further reactions", "definition": "The energy of the products apart less that of the path's end. It includes the surface's relaxation afterwards, and no barrier to it was searched for. It isn't that of the equation as written, since other bonds have changed too (in the path's end, H98–Cl135 parted).", "eV": null, "withheld_because": ["The path's end isn't the equation's product, since O97–H98 formed again as it relaxed."]}], "rate_constants": {"about": "log₁₀ of rates in s⁻¹ over one saddle at one site, by harmonic transition-state theory. Each takes its method's energies, and r²SCAN+rVV10's quantum vibrations of the atoms that the zero-point terms cover, with those under 50 cm⁻¹ raised to that. The spread is that of the methods with dispersion. It isn't the whole error, since tunnelling, other paths, anharmonic motion and the other atoms' entropy are left out. None is given where a barrier is too low for the theory, or from a molecule that the method binds by under 3kT. They haven't been checked against measurements, and aren't rates of growth or etching.", "tables": [{"of": "From the path's start over the saddle. The molecule can desorb instead, so this doesn't rank gases by how readily they react.", "rates": [{"celsius": 100, "log10_per_second": {"r²SCAN+rVV10": -3.8, "HSE06-D3(BJ)": -3.7, "rev-vdW-DF2": -2.1, "RPBE": 0.4, "ωB97M-V": -6.1}, "spread_in_decades": 4.0}, {"celsius": 200, "log10_per_second": {"r²SCAN+rVV10": -0.3, "HSE06-D3(BJ)": -0.3, "rev-vdW-DF2": 1.0, "RPBE": 3.0, "ωB97M-V": -2.1}, "spread_in_decades": 3.1}, {"celsius": 300, "log10_per_second": {"r²SCAN+rVV10": 1.9, "HSE06-D3(BJ)": 2.0, "rev-vdW-DF2": 3.0, "RPBE": 4.7, "ωB97M-V": 0.5}, "spread_in_decades": 2.5}, {"celsius": 400, "log10_per_second": {"r²SCAN+rVV10": 3.5, "HSE06-D3(BJ)": 3.6, "rev-vdW-DF2": 4.5, "RPBE": 5.9, "ωB97M-V": 2.3}, "spread_in_decades": 2.2}]}]}, "notes": ["A separate search over sites and conformers found no product of this equation alone that lies more than 0.05 eV below this path's."], "states": {"about": "All of these are r²SCAN+rVV10's, unless a key names another method. An atom's number is its place in the cell, and a bonded neighbour is any atom within about 1.3 times the sum of the covalent radii, which at a saddle can be a mere contact. Energies count from the surface before the step, with any arriving gas far away. An imaginary wavenumber is from DFT's curvature along a direction that the optimiser's model gave, so its size is a lower limit. Stiff vibrations are the harmonic ones above 1300 cm⁻¹, of the atoms around the reacting bonds alone. A slab's gap and edges are those of the whole thin slab at its k-points, surface states and underside included, so they aren't the material's own. Where a molecule has no bound empty level, its LUMO is a state of its box. The dipole is the whole cell's, and is positive where its positive end is on top.", "in_order": [{"state": "the surface before the step", "is": "a minimum", "lengths_Å": {"O97–H98": 0.96}, "stiff_vibrations_per_cm": [3788], "bonded_neighbours_Å": {"O97": "H98 0.96, Al85 1.73", "H98": "O97 0.96"}, "bader_charges_e": {"O97": -1.45, "H98": 0.6}, "gap_eV": {"r²SCAN+rVV10": 5.09, "HSE06-D3(BJ)": 5.85}, "band_edges_from_the_vacuum_eV": {"r²SCAN+rVV10": {"highest_filled": -6.92, "lowest_empty": -1.84}, "HSE06-D3(BJ)": {"highest_filled": -7.52, "lowest_empty": -1.67}}, "dipole_e_Å": 0.0}, {"state": "the arriving gas", "is": "a molecule of HfCl₄", "lengths_Å": {"Hf133–Cl135": 2.3}, "bonded_neighbours_Å": {"Hf133": "Cl135 2.30, Cl134 2.30, Cl136 2.30, Cl137 2.30", "Cl135": "Hf133 2.30"}, "bader_charges_e": {"Hf133": 2.39, "Cl135": -0.6}, "homo_lumo_gap_eV": {"r²SCAN+rVV10": 5.88, "HSE06-D3(BJ)": 6.82}}, {"state": "the path's start", "is": "a minimum", "energy_eV": -2.44, "lengths_Å": {"H98–Cl135": 3.58, "Hf133–O97": 2.23, "O97–H98": 0.98, "Hf133–Cl135": 2.43}, "stiff_vibrations_per_cm": [3428], "bonded_neighbours_Å": {"O97": "H98 0.98, Al85 1.77, Hf133 2.23", "H98": "O97 0.98", "Hf133": "O101 2.23, O97 2.23, Cl137 2.35, Cl136 2.35, Cl135 2.43, Cl134 2.49", "Cl135": "Hf133 2.43"}, "bader_charges_e": {"O97": -1.47, "H98": 0.65, "Hf133": 2.57, "Cl135": -0.69, "sum over the atoms from the gas": -0.12}, "gap_eV": {"r²SCAN+rVV10": 4.83, "HSE06-D3(BJ)": 5.59}, "dipole_e_Å": -0.8, "other_bonds_since_the_reactants": "O101–Hf133 formed"}, {"state": "the saddle", "is": "a saddle", "energy_eV": -1.14, "lengths_Å": {"H98–Cl135": 1.69, "Hf133–O97": 2.08, "O97–H98": 1.08, "Hf133–Cl135": 3.19}, "angles_deg": {"O97–H98–Cl135": 159, "Hf133–Cl135–H98": 46, "H98–O97–Hf133": 90, "Cl135–Hf133–O97": 58}, "imaginary_wavenumber_per_cm": 81, "stiff_vibrations_per_cm": [1318, 1836], "bonded_neighbours_Å": {"O97": "H98 1.08, Al85 1.78, Hf133 2.08", "H98": "O97 1.08, Cl135 1.69", "Hf133": "O97 2.08, O101 2.24, Cl137 2.32, Cl136 2.34, Cl134 2.37", "Cl135": "H98 1.69"}, "bader_charges_e": {"O97": -1.46, "H98": 0.56, "Hf133": 2.54, "Cl135": -0.7}, "gap_eV": {"r²SCAN+rVV10": 4.46, "HSE06-D3(BJ)": 5.23}, "dipole_e_Å": -0.8, "other_bonds_since_the_reactants": "O101–Hf133 formed"}, {"state": "the path's end", "is": "a minimum", "lengths_Å": {"H98–Cl135": 1.71, "Hf133–O97": 2.08, "O97–H98": 1.1, "Hf133–Cl135": 4.09}, "stiff_vibrations_per_cm": [1679], "bonded_neighbours_Å": {"O97": "H98 1.10, Al85 1.79, Hf133 2.08", "H98": "O97 1.10", "Hf133": "O97 2.08, O101 2.12, Cl137 2.29, Cl136 2.37, Cl134 2.38", "Cl135": "none"}, "bader_charges_e": {"O97": -1.45, "H98": 0.57, "Hf133": 2.53, "Cl135": -0.71}, "gap_eV": {"r²SCAN+rVV10": 4.44, "HSE06-D3(BJ)": 5.27}, "dipole_e_Å": -0.61, "other_bonds_since_the_reactants": "O101–Hf133 formed"}, {"state": "the surface after the step", "is": "a minimum", "lengths_Å": {"Hf133–O97": 1.89}, "bonded_neighbours_Å": {"O97": "Al85 1.73, Hf133 1.89", "Hf133": "O97 1.89, O101 2.26, Cl136 2.36, Cl137 2.38, Cl134 2.40"}, "bader_charges_e": {"O97": -1.44, "Hf133": 2.53}, "gap_eV": {"r²SCAN+rVV10": 4.95, "HSE06-D3(BJ)": 5.74}, "band_edges_from_the_vacuum_eV": {"r²SCAN+rVV10": {"highest_filled": -8.0, "lowest_empty": -3.05}, "HSE06-D3(BJ)": {"highest_filled": -8.62, "lowest_empty": -2.88}}, "dipole_e_Å": -0.64, "other_bonds_since_the_reactants": "O101–Hf133 formed"}, {"state": "the leaving gas", "is": "a molecule of HCl", "lengths_Å": {"H98–Cl135": 1.28}, "stiff_vibrations_per_cm": [2970], "bonded_neighbours_Å": {"H98": "Cl135 1.28", "Cl135": "H98 1.28"}, "bader_charges_e": {"H98": 0.29, "Cl135": -0.29}, "homo_lumo_gap_eV": {"r²SCAN+rVV10": 7.77, "HSE06-D3(BJ)": 8.29}}]}, "structures": {"about": "Positions in Å of the reacting groups and the atoms that hold them, with the vacuum along +z. The slab is periodic in its plane, so two bonded atoms may be printed a cell apart. The minima and saddles are r²SCAN+rVV10's.", "the path's start": "Al85 -2.14 7.30 17.12; O97 -1.83 6.83 18.80; H98 -2.61 6.35 19.17; O101 0.81 8.25 18.80; Hf133 -0.51 7.54 20.46; Cl134 0.65 5.37 20.07; Cl135 -1.65 9.66 20.14; Cl136 -2.09 6.61 21.92; Cl137 1.13 8.36 21.92", "the saddle": "Al85 -2.11 7.30 17.09; O97 -1.67 6.92 18.77; H98 -2.53 7.25 19.33; O101 0.72 8.35 18.85; Hf133 -0.44 7.27 20.42; Cl134 1.56 6.00 20.45; Cl135 -3.50 8.20 20.35; Cl136 -1.51 5.62 21.70; Cl137 -0.15 9.10 21.81", "the path's end": "Al85 -2.11 7.34 17.15; O97 -1.59 7.22 18.86; H98 -2.52 7.40 19.42; O101 0.88 8.37 18.82; Hf133 -0.05 7.09 20.24; Cl134 2.23 6.49 20.61; Cl135 -4.06 7.80 20.04; Cl136 -0.78 4.87 20.62; Cl137 -0.69 8.43 21.99"}, "notes_on_the_results": {"doubts": ["By the path's end, H98–Cl135 parted too. The equation doesn't show that, and the energies include it.", "Another proposed path, which might be lower, came to nothing in DFT. It reacted in another way first."]}, "run_times": ["search for the step's paths with the learned potential PET-MAD and D3(BJ) (137 atoms): 10,162 s on 16 vCPUs (AMD EPYC).", "first guesses at the step's saddles with the learned potential PET-MAD and D3(BJ) (137 atoms): 475 s on 16 vCPUs (Intel Xeon).", "searches for saddles and their ends with a learned potential, and not DFT, 3 runs (137 atoms): 23 to 178 s each on one shared H100.", "turning groups about their bonds, with no energies: 3 s on 4 vCPUs (AMD EPYC).", "relaxations with a learned potential, and not DFT, 2 runs (135 to 137 atoms): 57 to 64 s each on one shared H100.", "checks of the proposed structures with the learned potential PET-MAD and D3(BJ), 2 runs (137 atoms): 52 to 669 s each on 8 vCPUs (AMD EPYC, Intel Xeon).", "r²SCAN+rVV10 relaxation in our DFT code, with the learned potential PET-MAD choosing the steps, 7 runs (132 to 137 atoms): 52 to 124 s each on 16 vCPUs (AMD EPYC).", "r²SCAN+rVV10 single point in our DFT code, with a search for lower electronic states, 10 runs (132 to 137 atoms): 73 to 128 s each on 16 vCPUs (AMD EPYC, Intel Xeon).", "r²SCAN+rVV10 relaxation of a molecule in our DFT code, with the learned potential PET-MAD choosing the steps, 2 runs (2 to 5 atoms): 17 to 25 s each on 8 vCPUs (AMD EPYC).", "r²SCAN+rVV10 single point of a molecule in our DFT code, with a search for lower electronic states, 2 runs (2 to 5 atoms): 22 to 31 s each on 8 vCPUs (AMD EPYC).", "r²SCAN+rVV10 search for saddles and their ends in our DFT code, with the learned potential PET-MAD choosing the steps (137 atoms): 4,435 s on 16 vCPUs (AMD EPYC).", "search for the lowest product with the learned potential PET-MAD and D3(BJ) (137 atoms): 837 s on 16 vCPUs (AMD EPYC).", "rev-vdW-DF2 single point of a molecule in our DFT code, with a search for lower electronic states, 2 runs (2 to 5 atoms): 18 to 22 s each on 8 vCPUs (AMD EPYC).", "RPBE single point of a molecule in our DFT code, with a search for lower electronic states, 2 runs (2 to 5 atoms): 8 to 10 s each on 8 vCPUs (AMD EPYC).", "HSE06-D3(BJ) single point of a molecule in our DFT code, with a search for lower electronic states, 2 runs (2 to 5 atoms): 18 to 24 s each on 8 vCPUs (AMD EPYC).", "ωB97M-V single point of a molecule in our DFT code, with a search for lower electronic states, 2 runs (2 to 5 atoms): 45 to 49 s each on 8 vCPUs (AMD EPYC).", "rev-vdW-DF2 single point in our DFT code, with a search for lower electronic states (132 atoms): 63 s on 16 vCPUs (AMD EPYC).", "RPBE single point in our DFT code, with a search for lower electronic states (132 atoms): 27 s on 16 vCPUs (AMD EPYC).", "HSE06-D3(BJ) single point in our DFT code, with a search for lower electronic states (132 atoms): 15 s on one H200.", "ωB97M-V single point in our DFT code, with a search for lower electronic states (132 atoms): 26 s on one H200.", "rev-vdW-DF2 single points on 4 structures in our DFT code, with a search for lower electronic states (137 atoms): 292 s on 16 vCPUs (AMD EPYC).", "RPBE single points on 4 structures in our DFT code, with a search for lower electronic states (137 atoms): 174 s on 16 vCPUs (AMD EPYC).", "HSE06-D3(BJ) single points on 4 structures in our DFT code, with a search for lower electronic states (137 atoms): 52 s on one H200.", "ωB97M-V single points on 4 structures in our DFT code, with a search for lower electronic states (137 atoms): 109 s on one H200.", "r²SCAN+rVV10 force constants by finite differences in our DFT code, 5 runs (132 to 137 atoms): 136 to 571 s each on 16 vCPUs (AMD EPYC, Intel Xeon).", "r²SCAN+rVV10 force constants by finite differences in our DFT code, 2 runs (2 to 5 atoms): 41 to 82 s each on 8 vCPUs (AMD EPYC)."]}